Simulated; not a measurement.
{"formula": "BiFeO3", "space_group": "Pm", "property": "effective masses", "method": {"name": "r²SCAN+U without spin–orbit coupling or phonons, as the bare bands' conductivity masses, averaged over each edge's carriers at 300 K", "program": "The DFT code and BoltzTraP2 26.3.1", "known_error": "We have no test on magnets, whose masses depend strongly on the functional and the U."}, "notes": ["A carrier's mass is the harmonic mean over directions.", "The distance to the next band is the least at one k-point, among the states within 0.1 eV of the edge.", "Spin–orbit coupling on its heavy atoms can change the masses markedly.", "The moments are held in their order, which a real crystal may have lost at 300 K. Another order, even of nearly the same energy, can halve or double a heavy mass.", "These masses can depend strongly on the U, and with the same U two codes differed by a quarter in one of our tests. Real carriers in such a crystal may hop as small polarons, which are left out.", "The remaining notes are on the crystal's structure and ground state.", "In our tests on oxides, the gap in r²SCAN with a U missed measured ones by 0.5 eV on average, and was about as often too wide as too narrow.", "With spin–orbit coupling a gap in r²SCAN+U is usually too narrow, so it needn't be nearer the real one than the gap without.", "r²SCAN+U can choose the wrong magnetic order, or give one to a crystal that really has none."], "structure": {"cell": {"a": 3.835, "b": 3.688, "c": 4.805, "beta": 93.86}, "sites": [["Bi", "1a", 0, 0, 0], ["Fe", "1b", 0.4257, 0.5, 0.5738], ["O", "1a", 0.4217, 0, 0.7187], ["O", "1b", 0.3695, 0.5, 0.1885], ["O", "1b", 0.9283, 0.5, 0.7025]], "relaxed_in": "r²SCAN+U (U = 2.5 eV on Fe)", "starting_structure": "a calculated one from the Alexandria database"}, "values": {"electron_mass_mₑ": 0.41, "electron_masses_by_direction_mₑ": {"along b": 0.38, "at 5° from the normal to the bc plane": 0.4, "at 5° from c": 0.46}, "electron_density_of_states_mass_mₑ": 0.41, "effective_density_of_conduction_states_at_300_K_per_cm3": 6.5e+18, "distance_to_the_next_conduction_band_of_its_spin_eV": 0.42, "hole_mass_mₑ": 1.4, "hole_masses_by_direction_mₑ": {"along a": 0.8, "along b": 1.3, "normal to the ab plane": 5.8}, "hole_density_of_states_mass_mₑ": 1.7, "effective_density_of_valence_states_at_300_K_per_cm3": 5.8e+19, "distance_to_the_next_valence_band_of_its_spin_eV": 0.0}, "ground_state": {"method": "r²SCAN+U", "program": "dft", "energy_above_hull_meV_per_atom": 9, "magnetic_order": "antiferromagnetic"}, "notes_on_the_results": {"notes": ["The magnetic cell is twice as large as the crystal's primitive cell. That folds the bands, so the next band can be the same one, brought from another wavevector.", "The remaining notes are on the crystal's structure and ground state.", "Another structure of this formula, a measured one (COD 2102909) in space group R3c, lies 5 meV per atom below the crystal."]}, "run_times": {"this_property": ["r²SCAN+U single point with band energies, 5 runs (10 atoms, 288 k-points, spin-polarised): from 19 s (bands at 114 k-points) to 51 s (bands at 320 k-points) on 16 vCPUs, summing to 2.9 min.", "BoltzTraP2, band interpolation and Boltzmann transport (10 atoms, 8 bands, 630 irreducible k-points): 13 s on 4 vCPUs (AMD EPYC).", "Together these used 47 vCPU-minutes."]}}